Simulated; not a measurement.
{"formula": "Fr2NaCmI6", "space_group": "Fm-3m", "property": "band gap", "method": {"name": "HSE06, without phonons or spin–orbit coupling, but for the values that name the coupling", "program": "dft", "known_error": "We have no test on such magnets, and in our tests on four magnetic dioxides of actinides HSE06 missed the measured gap by 0.3 eV on average."}, "notes": ["That is with the moments along c, and is only an estimate, since a magnet's band edges may be other states in the two methods.", "The remaining notes are on the crystal's structure and ground state.", "Nearly all the compounds of Cm and Fr from which the hull is built are copies of like elements' compounds, so a missing competing phase is likelier than usual.", "r²SCAN+rVV10 can choose the wrong magnetic order, or give one to a crystal that really has none."], "caution": "The crystal's structure or ground state is in some doubt; see the notes after the results.", "structure": {"cell": {"a": 12.227}, "sites": [["Fr", "8c", 0.25, 0.25, 0.25], ["Na", "4a", 0, 0, 0], ["Cm", "4b", 0.5, 0.5, 0.5], ["I", "24e", 0.2509, 0, 0]], "relaxed_in": "r²SCAN+rVV10", "starting_structure": "a guess, made by putting other elements into another crystal's structure, with its cell estimated from like compounds, by learned potentials and a fit to DFT's volumes"}, "values": {"band_gap_eV": 4.16, "gap_type": "direct", "valence_top_at": "Γ", "conduction_bottom_at": "Γ", "least_direct_gap_eV": 4.16, "band_gap_with_spin_orbit_eV": 3.71}, "ground_state": {"method": "r²SCAN+rVV10", "program": "dft", "energy_above_hull_meV_per_atom": 2, "band_gap_eV": 2.9, "band_gap_with_spin_orbit_eV": 2.45, "magnetic_order": "ferromagnetic", "kind_of_order_is_decided_in_this_method": false}, "notes_on_the_results": {"notes": ["Both edges belong to the majority spin.", "The gap with spin–orbit coupling is HSE06's, less the 0.45 eV that the coupling takes from the gap in r²SCAN+rVV10 on this structure.", "The remaining notes are on the crystal's structure and ground state.", "The magnetic order is undecided, since the lowest states are too close to rank with confidence. The spins lie 8.6 Å or more apart and hardly couple, so they would be paramagnetic at all but the lowest temperatures."]}, "run_times": {"this_property": ["HSE06 single point with band energies (10 atoms, 16 k-points, bands at 2 k-points, spin-polarised): 2.0 min on 32 vCPUs (Intel Xeon)."]}}